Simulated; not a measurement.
{"formula": "LaSc(AsO4)2", "space_group": "P-3m1", "property": "effective masses", "method": {"name": "r²SCAN without spin–orbit coupling or phonons, as the bare bands' conductivity masses, averaged over each edge's carriers at 300 K", "program": "The DFT code and BoltzTraP2 26.3.1", "known_error": "We have no test on bands as narrow as its holes', whose masses depend strongly on the functional, and whose real carriers often hop as small polarons, while in our tests the electrons' masses of 12 semiconductors were 8% off HSE06's."}, "notes": ["A carrier's mass is the harmonic mean over directions.", "The distance to the next band is the least at one k-point, among the states within 0.1 eV of the edge.", "The remaining notes are on the crystal's structure and ground state.", "The gap in r²SCAN is typically 20 to 30% too narrow, by our tests."], "caution": "Some of these results are doubtful; see the notes after them.", "structure": {"cell": {"a": 5.409, "c": 6.937}, "sites": [["La", "1a", 0, 0, 0], ["Sc", "1b", 0, 0, 0.5], ["As", "2d", "1/3", "2/3", 0.2207], ["O", "2d", "1/3", "2/3", 0.9804], ["O", "6i", 0.1632, 0.8368, 0.298]], "relaxed_in": "r²SCAN", "starting_structure": "a calculated one from the Alexandria database"}, "values": {"electron_mass_mₑ": 1.3, "electron_masses_by_direction_mₑ": {"in the ab plane": 0.94, "along c": 7.0}, "electron_density_of_states_mass_mₑ": 1.8, "effective_density_of_conduction_states_at_300_K_per_cm3": 5.8e+19, "conduction_bottom_at": "A", "distance_to_the_next_conduction_band_eV": 0.4, "hole_mass_mₑ": 6.0, "hole_masses_by_direction_mₑ": {"in the ab plane": 5.4, "along c": 7.7}, "hole_density_of_states_mass_mₑ": 9.3, "effective_density_of_valence_states_at_300_K_per_cm3": 7.2e+20, "valence_top_at": "Γ", "distance_to_the_next_valence_band_eV": 0.04}, "ground_state": {"method": "r²SCAN", "program": "dft", "energy_above_hull_meV_per_atom": 85, "magnetic_order": "none"}, "notes_on_the_results": {"notes": ["HSE06 puts the conduction bottom at Γ, so the electrons' masses may differ from these.", "HSE06 puts the valence top at K, so the holes' masses may differ from these."]}, "run_times": {"this_property": ["r²SCAN single point with band energies, 2 runs (12 atoms, 72 k-points): 12 s (bands at 50 k-points) and 18 s (bands at 103 k-points) on 4 vCPUs (AMD EPYC).", "r²SCAN single point with band energies, 3 runs (12 atoms, 72 k-points): from 8 s (bands at 178 k-points) to 12 s (bands at 320 k-points) on 16 vCPUs (AMD EPYC), summing to 28 s.", "BoltzTraP2, band interpolation and Boltzmann transport (12 atoms, 6 bands, 307 irreducible k-points): 7 s on 4 vCPUs (AMD EPYC).", "Together these used 9.9 vCPU-minutes."]}}